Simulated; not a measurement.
{"formula": "NbNiSi2", "space_group": "P4/nmm", "property": "plasma frequency and Fermi velocity", "method": {"name": "r²SCAN", "program": "The DFT code and BoltzTraP2 26.3.1", "known_error": "In our tests on 28 metals, its plasma frequencies missed the measured ones by 13% in the median and were mostly too high, most of all in the magnets Fe and FeSn, at 1.7 and 2.6 times the measured."}, "notes": ["BoltzTraP2 interpolated the bands from 630 irreducible k-points. The sums over the Fermi surface are at 300 K, without spin–orbit coupling. The plasma frequency is Drude's, unscreened. All electrons are taken to have one mean free path λ, which isn't calculated. Correlations that make electrons heavier are left out.", "These are the figures of the magnetic order that is given, and can change much with that order.", "The remaining notes are on the crystal's structure and ground state.", "r²SCAN can give a metal moments that are too large, or that the real one lacks, and can choose the wrong order."], "caution": "The crystal's structure or ground state is in some doubt; see the notes after the results.", "structure": {"origin_choice": 2, "cell": {"a": 3.559, "c": 8.672}, "sites": [["Nb", "2c", 0.25, 0.25, 0.2706], ["Ni", "2a", 0.75, 0.25, 0], ["Si", "2b", 0.75, 0.25, 0.5], ["Si", "2c", 0.25, 0.25, 0.8326]], "relaxed_in": "r²SCAN", "starting_structure": "a calculated one from the Alexandria database"}, "values": {"plasma_frequency_eV": 2.62, "rms_fermi_velocity_1e5_m_per_s": 3.22, "resistivity_times_mean_free_path_1e-16_ohm_m2": 25.4, "lowest_plasma_frequency_eV": 1.57, "highest_plasma_frequency_eV": 3.01, "resistivity_times_mean_free_path_along_best_axis_1e-16_ohm_m2": 20.4, "resistivity_times_mean_free_path_along_worst_axis_1e-16_ohm_m2": 50.2}, "ground_state": {"method": "r²SCAN", "program": "dft", "energy_above_hull_meV_per_atom": 29, "magnetic_order": "antiferromagnetic", "kind_of_order_is_decided_in_this_method": false}, "notes_on_the_results": {"notes": ["The plasma frequency is 3.01 eV in the ab plane and 1.57 along c, with a root mean square of 2.62. On their own k-mesh, these sums have 0.35 states per eV and atom at the Fermi level.", "The resistivity times λ is 20.4 × 10⁻¹⁶ Ω m² in the ab plane and 50.2 along c, with a harmonic mean of 25.4.", "The remaining notes are on the crystal's structure and ground state.", "The magnetic order is undecided, since the lowest states are too close to rank with confidence."]}, "run_times": {"this_property": ["r²SCAN single point with band energies, 8 runs (16 atoms, 392 k-points, spin-polarised): from 21 s (bands at 110 k-points) to 50 s (bands at 320 k-points) on 16 vCPUs (AMD EPYC), summing to 4.8 min.", "BoltzTraP2, band interpolation and Boltzmann transport, 4 runs (16 atoms, 16 bands): from 4 s (45 irreducible k-points) to 7 s (630 irreducible k-points) on 4 vCPUs (Intel Xeon), summing to 20 s.", "Together these used 79 vCPU-minutes."]}}